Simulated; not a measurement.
{"formula": "Zr4PdAg", "space_group": "P4/mmm", "property": "relaxed structure and formation energy", "method": {"name": "r²SCAN", "program": "dft", "known_error": "On alloys and other crystals with few anions or none in our tests, it missed measured formation enthalpies by 0.05 eV per atom and volumes by 1.5% on average. Its competing phases and elements may have used any of our builds. Put on one zero, their energies agreed within 0.13 meV per atom in nine of ten, but about one magnetic run in fifty ended in another state."}, "notes": ["A learned potential took the relaxation's first steps, and DFT finished it. No distortion of lower symmetry was looked for, except any that an order of spins or orbitals brings, so the crystal may be unstable against one.", "The hull is built from a list of measured and predicted phases of these elements, in the same method. Most of those were relaxed by a learned potential and then loosely by DFT, which in a few left the potential's cell as it was.", "In our tests the cohesive energies of 22 transition metals missed by 0.4 eV per atom on average, and a compound carries its elements' errors in proportion.", "The states at the Fermi level are averaged over about 0.1 eV.", "A label such as Zr1 counts that element's sites, in the structure's order.", "The formation energy is relative to ω-Zr (lower in r²SCAN than its usual form), fcc Pd (ferromagnetic in r²SCAN, unlike the real metal; the moments lower that metal by about 10 meV per Pd atom) and fcc Ag.", "Our list of phases has no other structure of this formula, so none was compared."], "structure": {"cell": {"a": 3.297, "c": 11.413}, "sites": [["Zr", "2g", 0, 0, 0.3321], ["Zr", "2h", 0.5, 0.5, 0.1512], ["Pd", "1a", 0, 0, 0], ["Ag", "1d", 0.5, 0.5, 0.5]], "relaxed_in": "r²SCAN", "before_relaxation": {"source": "a calculated one from the Open Quantum Materials Database", "space_group": "P4/mmm", "cell": {"a": 3.301, "c": 11.455}, "sites": [["Zr", "2g", 0, 0, 0.332], ["Zr", "2h", 0.5, 0.5, 0.152], ["Pd", "1a", 0, 0, 0], ["Ag", "1d", 0.5, 0.5, 0.5]]}}, "values": {"formation_energy_eV_per_atom": -0.298, "energy_above_hull_meV_per_atom": 0, "cohesive_energy_eV_per_atom": 5.25, "band_gap_eV": 0.0, "states_at_fermi_level_per_eV_per_atom": 0.46, "unenhanced_sommerfeld_coefficient_mJ_per_K2_per_mol_of_atoms": 1.08, "density_g_per_cm3": 7.75, "volume_Å3_per_atom": 20.67, "magnetic_order": "none", "dimensions_of_bonding": 3, "is_polar": false, "nearest_neighbours_Å": {"Zr–Pd": 2.9, "Zr–Ag": 3.02}, "neighbours": {"Zr1": "4 Ag at 3.02 Å and 8 Zr (4 at 3.11 and 4 at 3.30 Å)", "Zr2": "4 Pd at 2.90 Å and 9 Zr (4 at 3.11, 4 at 3.30 and 1 at 3.45 Å)", "Pd": "8 Zr at 2.90 Å and 4 Pd at 3.30 Å", "Ag": "8 Zr at 3.02 Å and 4 Ag at 3.30 Å [cuboctahedron]"}, "lowest_mixture_of_other_formulas": [{"formula": "Zr8Pd3Ag", "space_group": "P4/mmm", "share_of_atoms": 0.667, "formation_energy_eV_per_atom": -0.393, "structure_is_from": "the Materials Project"}, {"formula": "Zr2Ag", "space_group": "I4/mmm", "share_of_atoms": 0.333, "formation_energy_eV_per_atom": -0.097, "structure_is_from": "the Materials Project"}], "energy_above_that_mixture_meV_per_atom": -3}, "notes_on_the_results": {"notes": ["The relaxed crystal is itself among the listed phases, one from OQMD.", "No lower state came from starting with parallel spins."]}, "run_times": {"relaxation_and_ground_state": ["The learned potential PET-MAD, first guess at the structure, which DFT may not use (6 atoms): 16 s on 4 vCPUs (AMD EPYC).", "r²SCAN single point, 5 runs (6 atoms): from 7 s (256 k-points, light settings) to 12 s (726 k-points) on 4 vCPUs (AMD EPYC), summing to 49 s.", "r²SCAN relaxation (6 atoms, 288 k-points, 5 steps): 15 s on 4 vCPUs (AMD EPYC).", "r²SCAN relaxation (6 atoms, 726 k-points, 5 steps): 10 s on 16 vCPUs (AMD EPYC).", "r²SCAN single point with band energies (6 atoms, 392 k-points, bands at 164 k-points): 17 s on 4 vCPUs (AMD EPYC).", "Together these used 9.1 vCPU-minutes."]}}